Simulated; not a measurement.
{"formula": "La2Rh4Sn3As", "space_group": "P-4m2", "property": "orbital make-up of the electronic states", "method": {"name": "r²SCAN, with Löwdin's projections of the states", "program": "our DFT code", "known_error": "In our tests on 61 crystals, our DFT code and VASP agreed within 0.05 eV on a centre and 1 point on a share nine times in ten, but another choice of orbitals often changes a share by 10 to 60% of itself, and typically moves a centre by 0.1 eV, or by 0.3 for an early metal's d and 0.7 for a metal's p."}, "notes": ["Our DFT code projects the states on free atoms' orbitals, made orthogonal by Löwdin's method, and our own script averages over energy, so counts and shares are approximate.", "A shell's centre is the mean energy of the middle 80% of its filled states, over all its element's atoms, and its marks are the means around their 10% and 90% points. Its count includes its share of the bonds, so a formally empty shell has one too.", "Energies are from the Fermi level, and states are counted down to −12 eV, or −17 for La 5d, Sn 5s, Sn 5p, As 4s and As 4p. A shell may have gaps between its marks, so its centre is a mean and needn't be a level. Weight in a distant band can pull a mark far out, and the centre too.", "Densities of states are of both spins, and are converged to about 5%, except beside narrow peaks and in dips. Those at the Fermi level are averaged over about 0.1 eV, so beside a steep edge they take in its tail.", "The rest of the states lies in shells that aren't named, such as most elements' outer s, or in no orbital, as between the atoms. Most metals' empty p shells aren't projected on, so their neighbours' counts and shares take in part of that weight.", "The d shell of La is wide enough to take in part of the neighbours' states, so its weight in the filled states and at the Fermi level can be too high.", "The f shell of La is empty in the free atom, so its count is mixed in from other states, and its weight in the filled states and at the Fermi level depends much on the projection.", "These states are calculated without spin–orbit coupling, which would split Sn 5p."], "values": {"filled_shells": {"La 5d": {"electrons_per_atom": 2.0, "centre_eV": -2.49, "lower_mark_eV": -7.1, "upper_mark_eV": -0.4}, "La 4f": {"electrons_per_atom": 0.2, "centre_eV": -1.72, "lower_mark_eV": -4.6, "upper_mark_eV": -0.3}, "Rh 4d": {"electrons_per_atom": 8.4, "centre_eV": -2.54, "lower_mark_eV": -4.3, "upper_mark_eV": -1.2}, "Sn 5s": {"electrons_per_atom": 1.3, "centre_eV": -7.99, "lower_mark_eV": -8.8, "upper_mark_eV": -4.0}, "Sn 5p": {"electrons_per_atom": 2.6, "centre_eV": -3.07, "lower_mark_eV": -4.9, "upper_mark_eV": -0.7}, "As 4s": {"electrons_per_atom": 1.6, "centre_eV": -11.65, "lower_mark_eV": -12.2, "upper_mark_eV": -6.7}, "As 4p": {"electrons_per_atom": 3.4, "centre_eV": -3.88, "lower_mark_eV": -6.1, "upper_mark_eV": -0.9}}, "states_at_the_fermi_level_per_eV_per_atom": 0.51, "mean_states_per_eV_per_atom_in_ranges_from_the_fermi_level": {"−1.5 to 0 eV": 0.61, "−0.3 to 0 eV": 0.47, "0 to 0.3 eV": 0.62, "0 to 1.5 eV": 0.52}, "shares_at_the_fermi_level_percent": {"Rh 4d": 35, "La 5d": 27, "Sn 5p": 24, "As 4p": 3, "La 4f": 3, "Sn 5s": 2, "the rest": 6}, "states_at_the_fermi_level_per_eV_per_atom_of_its_element": {"La 5d": 0.69, "La 4f": 0.072, "Rh 4d": 0.44, "Sn 5s": 0.035, "Sn 5p": 0.4, "As 4s": 0.023, "As 4p": 0.17}}, "structure": {"cell": {"a": 4.516, "c": 10.373}, "sites": [["La", "2g", 0, 0.5, 0.2587], ["Rh", "1a", 0, 0, 0], ["Rh", "1b", 0.5, 0.5, 0], ["Rh", "2g", 0, 0.5, 0.6165], ["Sn", "1c", 0.5, 0.5, 0.5], ["Sn", "2g", 0, 0.5, 0.8688], ["As", "1d", 0, 0, 0.5]], "relaxed_in": "r²SCAN", "starting_structure": "a calculated one from the Alexandria database"}, "ground_state": {"method": "r²SCAN", "program": "our DFT code", "energy_above_hull_meV_per_atom": 82, "magnetic_order": "none"}, "notes_on_the_results": {"notes": ["Within 1.5 eV of the Fermi level the density of states, per eV and atom and averaged over about 0.1 eV, is highest (0.80) at −1.05 eV. Within 1.5 eV of the Fermi level it is lowest (0.35) at +1.30 eV."]}, "run_times": {"this_property": ["Our DFT code, r²SCAN single point with density of states (10 atoms, 256 k-points, 1,575-point k-mesh for the density of states): 37 s on 16 vCPUs (AMD EPYC)."]}}